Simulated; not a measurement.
{"step": "SiHCl3* → SiHCl2* + Cl*", "covered_by": "F*, 25 in the cell, or 16.3 a nm²", "face": "NbSi₂(10-12)", "about": "Part of a network of reactions for the thermal atomic layer deposition of NbSi2 on itself. The slab was cut from the crystal at rev-vdW-DF2's lattice (a = 4.810, c = 6.607 Å), and is 7.6 Å thick, with its lowest 52% of atoms held and Si outermost. In rev-vdW-DF2 it had the lowest surface energy, by only 1 to 3%, of 24 endings of 6 low-index faces that aren't polar, each in its smallest cell, at chemical potentials midway between those of the film's equilibria with its two neighbouring solids. In rev-vdW-DF2's tests of this slab with Cl, CO and an adatom, a finer k-mesh than the energies' moved an energy of adsorption by up to 0.006 eV (0.5%), a wider cell (where the site was the same) by 0.01 eV (1.0%), and more held layers by 0.03 eV (2.5%), where the percentages are of those energies' mean size.", "method": "Plane-wave PAW DFT in our DFT code. rev-vdW-DF2 made the structures and vibrations, from starts that learned potentials proposed, and r²SCAN+rVV10, optB88-vdW and RPBE are single points on those structures. optB88-vdW is close kin to rev-vdW-DF2, so their agreement shows little. RPBE has no dispersion, so it binds large fragments too weakly, to the slab and to each other. A star marks what is adsorbed. Energies are electronic, with no zero-point energy unless they say so. PET-MAD ran with D3 dispersion. The slab is Nb27Si60, with its lowest 45 atoms held, in a cell of 1.53 nm² by 25 Å, with a dipole correction. Its k-mesh is 2×2 shifted for structures and 3×3 shifted for energies, which are extrapolated from a Gaussian smearing of 0.2 eV. Each energy had a search for lower electronic states. rev-vdW-DF2's also tested for a magnet, and the other methods have spin only where it found one. In a bond or a structure the slab's atoms are marked (s) and the layer's (l), and z is from the slab's highest atom under the layer alone. Atoms count as bonded within 1.22 times the sum of their covalent radii plus 0.1 Å, and hollows of different stacking aren't told apart. Wavenumbers are with the slab held still, so by the reduced mass the stretch of a bond to one of its atoms is too low, by up to about half where that atom is much the lighter. The layer is held still too, so the stretch of a heavy atom's bond to one of its light atoms can be several times too low. The layer's copies are spectators, and whatever the equation names is added to them. Every structure has that same count, which stay whole on the slab but are arranged anew, and its energy is taken against the layer alone, as its own search arranged it, which needn't be the lowest way. What is added can squeeze the spectators into the rest of a small cell, which can cost more than on a wide face at this coverage. Only a metal atom that is added, bare or in a complex, may bond to spectators, and not if one of its ligands is their like. Any other bond to one counts as another species, and so as another step. Whether such a layer would form, or last at a process's temperature, isn't tested here. Each reactant and product is at its lowest found, in a cell of its own with the whole layer. But SiHCl3* was sought by landing the free molecule, so a lower form may lie behind a barrier. A path may pass through such a form, and the values still count from the given one.", "the_layer_alone_in_rev-vdW-DF2": {"copies_by_their_bonds": {"F to 1 Si": 13, "F to 1 Nb and 1 Si": 10, "F to 2 Nb and 1 Si": 2}, "copies_under_a_slab_atom": 3, "it_rebuilds_the_face": "It moves atoms of the slab by up to about 1.6 Å."}, "search": "The learned potential PET-MAD began 36 scans and 80 guesses with the bonds half made, tried tops in 80 further arrangements of the spectators, and refined the lowest. DFT tried 1 of its lowest paths, and a lower one may exist. Moves between sites, of the spectators too, are taken to be faster than the step.", "known_errors": ["Against 15 barriers of small molecules on Ru, Rh, Ir and NiAl, derived from measurements (three are those of functionals that match molecular beams, one of them RPBE), the mean absolute error was 0.41 eV (46% of the mean size) in rev-vdW-DF2, 0.50 (55%) in r²SCAN+rVV10, 0.35 (39%) in optB88-vdW and 0.16 (18%) in RPBE. On average rev-vdW-DF2 put the 7 from the gas 0.56 eV (77%) too low, the 5 splittings on the surface 0.29 eV (31%) too low and the 3 recombinations 0.28 eV (22%) too high. In rev-vdW-DF2, 29 differences between them of over 0.2 eV (0.87 on average) were 58% off, and 86% had the right sign. So rev-vdW-DF2 missed our pass mark (0.2 eV and 25%, with differences under 50% off and 85% right in sign). RPBE met it. Trends between faces are barely tested. No measured case had a halogen, a precursor or a large ligand, or was on Mo or a silicide.", "That check is of clean faces. Among spectators only two values were checked, water's binding among O on Ru and CO's barrier to burning among O on Rh (with 0.44 of a layer, against the measured 0.5), and the mean absolute error was 0.18 eV (20% of the mean size) in rev-vdW-DF2, 0.33 (37%) in r²SCAN+rVV10, 0.18 (21%) in optB88-vdW and 0.27 (30%) in RPBE. These are too few for a pass.", "A lower arrangement may exist. A fragment that is no step's reactant has seldom had such a start.", "Of 161 random states and tops on covered faces, a search twice as long from another seed found one lower by over 0.1 eV for 29 (18%), by 1.12 eV at most, and only a higher one for 25. It found one for 1 of the 2 that had none.", "In 14 random cases with no spin in the narrower cells, VASP's r²SCAN+rVV10 gave the saddles' heights over their two ends within 0.008 eV of this program's on average (1.0% of their mean size), and 0.04 eV at worst."], "outcome": "The top is a saddle that was converged on DFT's forces, with a negative curvature along its mode. DFT relaxations from its two sides gave the structures before and after it. Those could stop at 0.05 eV/Å, so either may be a shelf and no true minimum.", "top_above_the_reactants_eV": {"covered": {"rev-vdW-DF2": 4.19, "r²SCAN+rVV10": 4.46, "optB88-vdW": 4.38, "RPBE": 5.6, "range": "1.41 eV, 30% of their mean size (0.27 eV without RPBE)"}}, "top_above_the_free_molecule_eV": {"covered": {"rev-vdW-DF2": 3.9, "r²SCAN+rVV10": 4.11, "optB88-vdW": 3.94, "RPBE": 5.76, "range": "1.86 eV, 42% of their mean size (0.21 eV without RPBE)", "signs": "agree"}}, "top_above_the_products_eV": {"covered": {"r²SCAN+rVV10": 2.71, "optB88-vdW": 2.94, "RPBE": 3.2}}, "reaction_energy_eV": {"covered": {"r²SCAN+rVV10": 1.75, "optB88-vdW": 1.44, "RPBE": 2.4, "signs": "agree"}, "clean": {"rev-vdW-DF2": -1.12, "r²SCAN+rVV10": -1.18, "optB88-vdW": -0.98, "RPBE": -0.65}}, "rates": {"about": "By transition-state theory, at kT/h over the highest in free energy of the top and the two sides, with no tunnelling, diffusion or count of equivalent paths. Where two fragments meet, a constant is per site, and is to be multiplied by both coverages. The adsorbate's atoms vibrate harmonically on a rigid slab, with imaginary modes and those under 50 cm⁻¹ raised to that, which understates the entropy of what is loosely bound. They leave out the layer's own vibrations and the entropy of its arrangements.", "°C": [200, 300, 400], "forward": {"rev-vdW-DF2_zero_point_change_to_the_top_eV": -0.03, "rev-vdW-DF2_prefactor_over_the_top_at_300_°C_per_s": "2.2e+11", "log10_rate_constant_per_s": {"rev-vdW-DF2": [-33.1, -25.3, -19.8], "r²SCAN+rVV10": [-35.9, -27.6, -21.8], "optB88-vdW": [-35.0, -26.9, -21.2], "RPBE": [-48.1, -37.7, -30.4], "range": [15.0, 12.4, 10.6], "range_without_RPBE": [2.8, 2.3, 2.0]}}, "backward": {"rev-vdW-DF2_zero_point_change_to_the_top_eV": -0.02, "rev-vdW-DF2_prefactor_over_the_top_at_300_°C_per_s": "1.4e+12", "log10_rate_constant_per_s": {"rev-vdW-DF2": [-15.7, -10.8, -7.4], "r²SCAN+rVV10": [-16.5, -11.5, -8.0], "optB88-vdW": [-18.9, -13.5, -9.6], "RPBE": [-21.7, -15.8, -11.6], "range": [6.0, 5.0, 4.2], "range_without_RPBE": [3.2, 2.7, 2.2]}}, "from_the_gas": {"about": "Of an ideal gas that is trapped at every collision, and then either leaves or takes this step, on 15 sites a nm². It assumes a free way to where the path begins, which may be a ready hole in the layer, so the real chance may be orders of magnitude lower.", "collisions_per_site_and_s_at_10_Pa": [6900.0, 6300.0, 5800.0], "log10_chance_per_collision_if_the_way_in_is_free": {"rev-vdW-DF2": [-46.5, -39.1, -33.8], "r²SCAN+rVV10": [-48.8, -41.0, -35.4], "optB88-vdW": [-46.9, -39.4, -34.1], "RPBE": [-66.4, -55.5, -47.8], "range": [19.9, 16.4, 14.0], "range_without_RPBE": [2.3, 1.9, 1.6]}}}, "in_rev-vdW-DF2": {"apart": {"SiHCl3*": "it lies clear of the slab", "Cl*": "Cl to 1 Si", "SiHCl2*": "Si to 1 Si"}, "along_the_path": {"before": {"eV_against_the_top_on_the_structures_mesh": -1.78, "parting_Si2–Cl5_Å": 2.06, "bonded": "it lies clear of the slab"}, "top": {"eV_against_the_top_on_the_structures_mesh": 0.0, "parting_Si2–Cl5_Å": 2.54, "bonded": "Si to 1 Si; Cl to 1 Si; Cl to 1 Nb and 1 Si"}, "after": {"eV_against_the_top_on_the_structures_mesh": -0.67, "parting_Si2–Cl5_Å": 3.44, "bonded": "Si to 1 Si; Cl to 1 Si; Cl to 1 Nb and 1 Si"}}, "at_the_top": {"bonds_to_the_slab_Å": {"Si2–Si(s)": [2.79], "Cl4–Si(s)": [2.7], "Cl5–Si(s)": [2.62], "Cl5–Nb(s)": [2.68]}, "own_bonds_Å": {"Cl1–Si2": 2.05, "Si2–H3": 1.49, "Si2–Cl4": 2.08, "Si2–Cl5": 2.54}, "bader_charge_e": -0.18, "bader_charges_e": {"Cl1": -0.68, "Si2": 2.26, "H3": -0.56, "Cl4": -0.67, "Cl5": -0.53}, "work_function_eV": {"the_layer_alone": 6.32, "with_it": 6.1}, "wavenumbers_cm-1": "166i 65 70 73 129 143 152 172 198 222 452 534 687 798 2151", "to_the_nearest_spectators_Å": ["Si2–F(l) 2.65", "Cl5–F(l) 2.75", "Cl4–F(l) 2.83"]}}, "notes": ["The clean face's top is no saddle.", "In RPBE the reactant lies above the free molecule at this structure, so barriers and rates from that state mean little there."], "doubts": ["Some of these results are doubtful; see the notes after them."], "notes_on_the_results": {"doubts": ["In rev-vdW-DF2 3 of 5 starts of SiHCl3* on the clean face didn't stay as they were. The lowest of those became SiCl3* + H*, 0.62 eV below the given state, which may be short-lived.", "Cl*, with the layer, moves an atom of the slab by about 1.63 Å, so it doesn't simply lie on the face as that was cut.", "SiHCl2*, with the layer, moves an atom of the slab by about 1.47 Å, so it doesn't simply lie on the face as that was cut.", "In rev-vdW-DF2 1 of 2 starts of SiHCl2* didn't stay as they were. The lowest of those bonded to a spectator, or changed or pushed off one, 1.02 eV below the given state, which may be short-lived.", "The top, with the layer, moves an atom of the slab by about 1.96 Å, so it doesn't simply lie on the face as that was cut."]}, "run_times": ["a search for a fragment's layers with the learned potential PET-MAD (123 atoms): 4,929 s on 16 vCPUs (AMD EPYC).", "anneals by molecular dynamics, and relaxations with a learned potential, and not DFT (112 atoms): 161 s on one shared H100.", "relaxations with a learned potential, and not DFT (112 atoms): 2 s on one shared H100.", "rev-vdW-DF2 relaxation of a slab in our DFT code, 5 runs (112 atoms): 68 to 207 s each on 16 vCPUs (AMD EPYC, Intel Xeon).", "rev-vdW-DF2 single point on a slab in our DFT code, with a search for lower electronic states, 4 runs (112 to 117 atoms): 32 to 1,349 s each on 16 vCPUs (AMD EPYC, Intel Xeon).", "a search for a fragment's poses with the learned potential PET-MAD (92 atoms): 611 s on 16 vCPUs (AMD EPYC).", "a search for a step's saddles with the learned potential PET-MAD, 2 runs (92 to 117 atoms): 2,522 to 2,884 s each on 16 vCPUs (AMD EPYC).", "a search for a fragment's poses among spectators with the learned potential PET-MAD (117 atoms): 778 s on 16 vCPUs (Intel Xeon).", "rev-vdW-DF2 search for a saddle and its ends in our DFT code, with the learned potential PET-MAD choosing the steps (117 atoms): 538 s on 16 vCPUs (AMD EPYC).", "r²SCAN+rVV10 single point on a slab in our DFT code, with a search for lower electronic states, 2 runs (112 to 117 atoms): 146 to 453 s each on 16 vCPUs (AMD EPYC, Intel Xeon).", "optB88-vdW single point on a slab in our DFT code, with a search for lower electronic states, 2 runs (112 to 117 atoms): 81 to 140 s each on 16 vCPUs (Intel Xeon).", "RPBE single point on a slab in our DFT code, with a search for lower electronic states, 2 runs (112 to 117 atoms): 49 to 77 s each on 16 vCPUs (AMD EPYC, Intel Xeon).", "rev-vdW-DF2 force constants of an adsorbate by finite differences in our DFT code (117 atoms): 468 s on 16 vCPUs (AMD EPYC)."]}